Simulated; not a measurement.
{"series": "Knocking Hf, kicked with any ligands of its own, off bare monoclinic HfO₂(-111), along the normal, after a modification (O replaced by 2 Br)", "what_changes": "the coverage, and with it the site", "about": "These values are gathered from the members' own records, and the series may have further members that aren't given here. A pair of members is compared in the methods that have both. The methods disagree on it if two put it in opposite orders, each by more than any stated margin, and it's otherwise too close to tell if one is within that margin. Signs are counted likewise. A percentage is null where the mean size is within the margin. Agreement between methods doesn't show that they're right.", "quantities": [{"quantity": "the least kick that takes it off, in eV", "methods_and_checks": ["Molecular dynamics in r²SCAN in VASP, on few k-points, with each threshold found to within 3%. Where surfaces are compared, each has one site, chosen for its few bonds to the host, and beside a foreign atom if any is. It needn't be the easiest site. A group's atoms all get the same velocity, and the threshold for a recoil of just one of them could be quite different. A sample was searched again in other functionals. Three thresholds in r²SCAN were checked against electron-beam damage. A threshold's largest part is the energy to free an atom, which was checked by 24 elements' cohesive energies, without zero-point or spin–orbit terms. In r²SCAN those are a mean of 0.36 eV (6%) off, and the differences between elements 0.51 eV (25%), of which 94% have the right sign. The three thresholds meet the marks that were set beforehand, and those differences miss theirs, of 20%. Neither check has a surface of this sort, so it's unchecked."], "members": [{"member": "none: Hf from atom 96, with 6 bonds to O", "note": "HfO₂ leaves. Its own record lists doubts.", "r²SCAN": 16.9}, {"member": "4 in the cell, or 3.1 per nm²: Hf from atom 96, with 7 bonds to Br and O", "note": "HfBr₂O leaves. Its own record lists doubts.", "r²SCAN": 17.4}, {"member": "7 in the cell, or 5.3 per nm²: HfBr₂ from atom 87, with 4 bonds to Br and O", "note": "HfBr₃O leaves. Its own record lists doubts.", "r²SCAN": 11.9}, {"member": "9 in the cell, or 6.9 per nm²: HfBr₃ from atom 83, with 3 bonds to Br", "note": "Every kick down to 0.2325 eV took the Hf off, as HfBr₄. After the three weaker ones, down to 0.1919 eV, that molecule was off the slab and still rising when the time ran out, with 0.17 to 0.19 eV, so it would probably have left too. No weaker kick was tried."}]}, {"quantity": "the frozen removal energy, in eV", "methods_and_checks": ["In VASP, on few k-points. The energy to take the kicked atoms far away with every atom frozen, theirs and the slab's, as single points on the r²SCAN structure. The slab and the free atoms are each neutral, and each the lowest that a few starting spins led to. The other methods start from r²SCAN's electronic states, and only rVV10 has long-range dispersion. Nothing relaxes, so it's more than a desorption energy. It can't be measured."], "members": [{"member": "none: Hf from atom 96, with 6 bonds to O", "note": "Its own record lists doubts.", "r²SCAN": 24.62, "r²SCAN+rVV10": 24.94, "PBEsol": 24.7, "RPBE": 22.29, "HSE06": 24.69}, {"member": "4 in the cell, or 3.1 per nm²: Hf from atom 96, with 7 bonds to Br and O", "note": "Its own record lists doubts.", "r²SCAN": 23.29, "r²SCAN+rVV10": 23.64, "PBEsol": 23.21, "RPBE": 20.78, "HSE06": 23.46}, {"member": "7 in the cell, or 5.3 per nm²: HfBr₂ from atom 87, with 4 bonds to Br and O", "note": "Its own record lists doubts.", "r²SCAN": 11.18, "r²SCAN+rVV10": 11.6, "PBEsol": 11.12, "RPBE": 9.63, "HSE06": 11.04}, {"member": "9 in the cell, or 6.9 per nm²: HfBr₃ from atom 83, with 3 bonds to Br", "r²SCAN": 4.68, "r²SCAN+rVV10": 5.16, "PBEsol": 4.68, "RPBE": 3.58, "HSE06": 4.53}], "agreement": {"margin": 0.1, "all methods": {"on_each_member's_sign": {"agree": 4, "disagree": 0}, "on_each_pair's_order": {"agree": 6, "disagree": 0}}, "r²SCAN+rVV10 against r²SCAN": {"on_each_member's_sign": {"agree": 4, "disagree": 0}, "on_each_pair's_order": {"agree": 6, "disagree": 0}, "mean_difference": 0.393, "mean_absolute_difference_as_percent_of_the_mean_size": 2.5, "mean_absolute_difference_in_changes_between_members_as_percent_of_their_mean_size": 0.8}, "PBEsol against r²SCAN": {"on_each_member's_sign": {"agree": 4, "disagree": 0}, "on_each_pair's_order": {"agree": 6, "disagree": 0}, "mean_difference": -0.015, "mean_absolute_difference_as_percent_of_the_mean_size": 0.3, "mean_absolute_difference_in_changes_between_members_as_percent_of_their_mean_size": 0.8}, "RPBE against r²SCAN": {"on_each_member's_sign": {"agree": 4, "disagree": 0}, "on_each_pair's_order": {"agree": 6, "disagree": 0}, "mean_difference": -1.87, "mean_absolute_difference_as_percent_of_the_mean_size": 11.7, "mean_absolute_difference_in_changes_between_members_as_percent_of_their_mean_size": 7.0}, "HSE06 against r²SCAN": {"on_each_member's_sign": {"agree": 4, "disagree": 0}, "on_each_pair's_order": {"agree": 6, "disagree": 0}, "mean_difference": -0.0125, "mean_absolute_difference_as_percent_of_the_mean_size": 0.8, "mean_absolute_difference_in_changes_between_members_as_percent_of_their_mean_size": 1.6}}}]}